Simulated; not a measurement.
{"formula": "CuNb3O8", "space_group": "P2_1/c", "property": "each d shell's own U and V, and the gap and moments with them", "method": {"name": "linear response for U and V, starting from the crystal as relaxed in r²SCAN", "program": "dft", "settings": {"element": "Nb"}, "run_in": "PBEsol+U+V", "as_run": ["The DFT code calculated U and V by linear response in PBEsol, without spin and with no atom moved, and repeated that until they were self-consistent."], "by_quantity": ["band gap: PBEsol with its own U and V"], "in_general": "U, the repulsion within a d shell, and V, that with the ligands' p shells, come from their occupations' response to shifted levels, self-consistently in PBEsol, on the ground state's structure and magnetic order. A U belongs to its functional and orbitals, here the 2+ ions'. Gaps missed measured ones by 0.7 eV on average. A 3d oxide's valence top can be falsely O p, as in LiCoO₂. The DFT code calculates the states, their responses and each U and V. Our own scripts take means, gaps and orbitals' shares from its outputs, and the middle of any V that it gives only as a range.", "caveats": ["U and V are calculated, but the orbitals on which they act were chosen here partly for giving gaps nearer to some measured ones, perhaps including this crystal's."]}, "notes": ["The DFT code calculated U and V by linear response in PBEsol, without spin and with no atom moved, and repeated that until they were self-consistent.", "The d shell is full on Cu, which gets no U, since a full shell barely responds."], "structure": {"cell": {"a": 7.523, "b": 5.047, "c": 15.314, "beta": 107.35}, "sites": [["Cu", "4e", 0.2409, 0.244, 0.0801], ["Nb", "4e", 0.0164, 0.7448, 0.1645], ["Nb", "4e", 0.2478, 0.7494, 0.4242], ["Nb", "4e", 0.4911, 0.2378, 0.3324], ["O", "4e", 0.0032, 0.0692, 0.0987], ["O", "4e", 0.0849, 0.581, 0.7844], ["O", "4e", 0.1475, 0.0734, 0.4527], ["O", "4e", 0.2349, 0.6025, 0.1549], ["O", "4e", 0.2782, 0.0781, 0.8452], ["O", "4e", 0.3507, 0.6028, 0.5387], ["O", "4e", 0.416, 0.0724, 0.2182], ["O", "4e", 0.4585, 0.5737, 0.8995]], "relaxed_in": "r²SCAN", "starting_structure": "a calculated one from the Materials Project"}, "values": {"mean_U_by_linear_response_in_eV": 4.49, "mean_V_to_the_ligands_by_linear_response_in_eV": 1.23, "band_gap_by_PBEsol+U+V_in_eV": 1.15, "largest_moment_of_an_atom_by_PBEsol+U+V_in_μB": 0, "d_share_of_the_valence-band_top_by_PBEsol+U+V_in_%": 89}, "notes_on_the_results": {"notes": ["U: Nb1 4.47, Nb2 4.50 and Nb3 4.51 eV. V: Nb–O 1.33 eV at 1.84 Å and 0.97 eV at 2.35 Å, with 1.01 to 1.42 eV at lengths between.", "Raising the d levels of one Nb atom drives electrons out of its shell at 0.426 per eV with the potential held, and at 0.165 once the other electrons have responded, on average over the Nb atoms. U is roughly the difference of those two rates' reciprocals.", "Occupations of the natural d orbitals, out of 1: Nb1, 2.81 electrons, 0.33 × 2, 0.26 × 2, 0.23 of each spin; Nb2, 2.81 electrons, 0.33 × 2, 0.26 × 2, 0.23 of each spin; Nb3, 2.75 electrons, 0.33 × 2, 0.25 × 2, 0.21 of each spin.", "Band gap: U and V give 1.15 eV, the same U alone gives 1.00 eV, and plain PBEsol gives 0.80 eV.", "Within 0.3 eV of the k-mesh's band edges, the valence band is 82% Cu d, 9% O p and 7% Nb d, and the conduction band 84% Nb d and 10% O p. Here d is counted on the 2+ ions' orbitals."]}, "run_times": {"this_calculation": ["PBEsol+U+V self-consistent Hubbard parameters by DFPT with ground states and bands (48 atoms, 8 k-points, 2-point q-mesh): 30 min on 60 vCPUs (AMD EPYC)."]}}